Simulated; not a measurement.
{"formula": "Zr4Ta2Al3C3", "space_group": "C2/c", "property": "relaxed structure and formation energy", "method": {"name": "r²SCAN", "program": "dft", "known_error": "On alloys and other crystals with few anions or none in our tests, it missed measured formation enthalpies by 0.05 eV per atom and volumes by 1.5% on average. Its competing phases and elements may have used any of our builds. Put on one zero, their energies agreed within 0.13 meV per atom in nine of ten, but about one magnetic run in fifty ended in another state."}, "notes": ["A learned potential took the relaxation's first steps, and DFT finished it. No distortion of lower symmetry was looked for, except any that an order of spins or orbitals brings, so the crystal may be unstable against one.", "The values with spin–orbit coupling rest on a further run, with no atom moved. All the others leave it out.", "The hull is built from a list of measured and predicted phases of these elements, in the same method. Most of those were relaxed by a learned potential and then loosely by DFT, which in a few left the potential's cell as it was.", "In our tests the cohesive energies of 22 transition metals missed by 0.4 eV per atom on average, and a compound carries its elements' errors in proportion.", "The states at the Fermi level are averaged over about 0.1 eV.", "A label such as Zr1 counts that element's sites, in the structure's order.", "The formation energy is relative to ω-Zr (lower in r²SCAN than its usual form), bcc Ta, fcc Al and graphite.", "Our list of phases has no other structure of this formula, so none was compared."], "structure": {"cell": {"a": 9.73, "b": 5.623, "c": 14.515, "beta": 102.97}, "sites": [["Zr", "8f", 0.1146, 0.0788, 0.0935], ["Zr", "8f", 0.2165, 0.0856, 0.4065], ["Ta", "8f", 0.0588, 0.4145, 0.9196], ["Al", "4e", 0, 0.874, 0.25], ["Al", "8f", 0.1454, 0.4378, 0.2489], ["C", "4c", 0.25, 0.25, 0], ["C", "8f", 0.081, 0.257, 0.5001]], "relaxed_in": "r²SCAN", "before_relaxation": {"source": "a calculated one from the Open Quantum Materials Database", "space_group": "C2/c", "cell": {"a": 9.754, "b": 5.64, "c": 14.56, "beta": 103}, "sites": [["Zr", "8f", 0.1149, 0.0788, 0.0935], ["Zr", "8f", 0.2163, 0.0855, 0.4064], ["Ta", "8f", 0.0587, 0.4147, 0.9192], ["Al", "4e", 0, 0.8746, 0.25], ["Al", "8f", 0.1466, 0.4345, 0.2487], ["C", "4c", 0.25, 0.25, 0], ["C", "8f", 0.0808, 0.2574, 0.5001]]}}, "values": {"formation_energy_eV_per_atom": -0.733, "energy_above_hull_meV_per_atom": 29, "cohesive_energy_eV_per_atom": 6.76, "band_gap_eV": 0.0, "states_at_fermi_level_per_eV_per_atom": 0.3, "unenhanced_sommerfeld_coefficient_mJ_per_K2_per_mol_of_atoms": 0.71, "density_g_per_cm3": 7.24, "volume_Å3_per_atom": 16.12, "magnetic_order": "none", "formation_energy_with_spin_orbit_eV_per_atom": -0.734, "band_gap_with_spin_orbit_eV": 0.0, "states_at_fermi_level_with_spin_orbit_per_eV_per_atom": 0.3, "dimensions_of_bonding": 3, "is_polar": false, "nearest_neighbours_Å": {"Ta–C": 2.17, "Zr–C": 2.3, "Al–Al": 2.83}, "neighbours": {"Zr1 and Zr2": "3 C at 2.30 to 2.31 Å, 3 Al at 2.98 to 2.99 Å, 4 Ta at 3.10 to 3.30 Å and 5 Zr at 3.22 to 3.29 Å", "Ta": "3 C at 2.17 Å, 3 Al (2 at 2.90 and 1 at 2.91 Å), 1 Ta at 2.98 Å and 8 Zr at 3.10 to 3.30 Å", "Al1 and Al2": "2 Al at 2.83 to 2.84 Å, 2 Ta at 2.90 to 2.91 Å and 4 Zr at 2.98 to 2.99 Å", "C1": "2 Ta at 2.17 Å and 4 Zr at 2.30 Å [CTa₂Zr₄ octahedron]", "C2": "2 Ta at 2.17 Å and 4 Zr (3 at 2.30 and 1 at 2.31 Å) [CTa₂Zr₄ octahedron, angles 87 to 95°]"}, "lowest_mixture_of_other_formulas": [{"formula": "Zr6C5", "space_group": "C2/m", "share_of_atoms": 0.367, "formation_energy_eV_per_atom": -0.975, "structure_is_from": "Alexandria"}, {"formula": "ZrAl2", "space_group": "P6_3/mmc", "share_of_atoms": 0.34, "formation_energy_eV_per_atom": -0.607, "structure_is_from": "the Materials Project"}, {"formula": "Ta2C", "space_group": "P-3m1", "share_of_atoms": 0.25, "formation_energy_eV_per_atom": -0.698, "structure_is_from": "the Materials Project"}, {"formula": "Zr6Al7", "space_group": "R-3m", "share_of_atoms": 0.043, "formation_energy_eV_per_atom": -0.558, "structure_is_by_analogy": true}], "energy_above_that_mixture_meV_per_atom": 29}, "notes_on_the_results": {"notes": ["Through its 3 C, each Zr shares edges with 2 Zr and 1 Ta, and corners with 5 Zr (Zr–C–Zr 89 to 180°) and 4 Ta. Through its 3 C, Ta shares edges with 2 Zr and 1 Ta, and corners with 8 Zr and 1 Ta (Ta–C–Ta 180°). That count leaves out Al.", "No lower state came from starting with parallel spins."]}, "run_times": {"relaxation_and_ground_state": ["The learned potential PET-MAD, first guess at the structure, which DFT may not use (24 atoms): 11 s on 4 vCPUs (AMD EPYC).", "r²SCAN single point, 5 runs (24 atoms): from 7 s (100 k-points, light settings) to 17 s (243 k-points) on 16 vCPUs (AMD EPYC), summing to 62 s.", "r²SCAN relaxation (24 atoms, 120 k-points, 5 steps): 20 s on 16 vCPUs (AMD EPYC).", "r²SCAN single point with band energies (24 atoms, 120 k-points, bands at 164 k-points): 31 s on 16 vCPUs (AMD EPYC).", "r²SCAN single point with density of states (24 atoms, 50 k-points, 400-point k-mesh for the density of states): 17 s on 16 vCPUs (AMD EPYC).", "r²SCAN+SOC single point with density of states (24 atoms, 50 k-points, 400-point k-mesh for the density of states): 56 s on 16 vCPUs (AMD EPYC).", "Together these used 50 vCPU-minutes."]}}